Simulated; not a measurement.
{"formula": "Ba2CmIrO6", "space_group": "Fm-3m", "property": "band gap", "method": {"name": "HSE06, without phonons or spin–orbit coupling", "program": "dft", "known_error": "We have no test on such magnets, and in our tests on four magnetic dioxides of actinides HSE06 missed the measured gap by 0.3 eV on average."}, "notes": ["The least direct gap is taken within one spin.", "HSE06's band edges were sought on its k-mesh, at points where the ground state's bands lie at or near their edges, and where its own levels pointed to a narrower gap. So a place that symmetry doesn't fix is usually taken from those bands, and is only rough.", "HSE06 with spin–orbit coupling isn't set up here for magnets.", "Spin–orbit coupling, which is left out, may change this gap.", "Coordinates of k are in the reciprocal axes of the conventional cell.", "The remaining notes are on the crystal's structure and ground state.", "Nearly all the compounds of Cm from which the hull is built are copies of like elements' compounds, so a missing competing phase is likelier than usual.", "Without a U, r²SCAN can turn an insulating oxide or halide with moments into a metal.", "The magnetic orders were compared without spin–orbit coupling, which is strong on Ir, and can change which is lowest.", "r²SCAN can give a metal moments that are too large, or that the real one lacks, and can choose the wrong order."], "caution": "Some of these results are doubtful; see the notes after them.", "structure": {"cell": {"a": 8.455}, "sites": [["Ba", "8c", 0.25, 0.25, 0.25], ["Cm", "4a", 0, 0, 0], ["Ir", "4b", 0.5, 0.5, 0.5], ["O", "24e", 0.2673, 0, 0]], "relaxed_in": "r²SCAN", "starting_structure": "a guess, made by putting other elements into another crystal's structure, with its cell estimated from like compounds, by learned potentials and a fit to DFT's volumes"}, "values": {"band_gap_eV": 0.51, "gap_type": "indirect", "valence_top_at": "L", "conduction_bottom_at": "Γ", "least_direct_gap_eV": 1.15, "least_direct_gap_at": "near k = (0.4, 0.4, 0)", "band_gap_with_spin_orbit_eV": null}, "ground_state": {"method": "r²SCAN", "program": "dft", "energy_above_hull_meV_per_atom": 0, "band_gap_eV": 0.0, "band_gap_with_spin_orbit_eV": 0.0, "magnetic_order": "ferrimagnetic"}, "notes_on_the_results": {"notes": ["Both edges belong to the majority spin.", "HSE06's state is the lower of two that were found with the d or f orbitals filled differently, by 17 meV per atom.", "HSE06 can hold up moments and open a false gap in a compound of a 4d or 5d metal that is really a metal, as many ruthenates and molybdates are.", "The structure was relaxed as a metal's, since r²SCAN leaves it no gap."]}, "run_times": {"this_property": ["HSE06 single point with band energies, 2 runs (10 atoms, 5×5×5 k-mesh, bands at 5 k-points, spin-polarised): 2.9 to 3.3 min each on 16 vCPUs (Intel Xeon).", "PBEsol+U single point, 4 runs (10 atoms, 16 k-points, spin-polarised): 6 to 10 s each on 4 vCPUs (Intel Xeon), summing to 31 s.", "PBEsol+U search for the lowest filling of the orbitals (10 atoms, 16 k-points, spin-polarised, light settings): 59 s on 4 vCPUs (Intel Xeon).", "Together these used 1.8 vCPU-hours."]}}